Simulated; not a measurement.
{"material": "amorphous Sn₇₇Zr₂₃ oxide", "nominal_atomic_percent": {"O": 66.67, "Sn": 25.67, "Zr": 7.67}, "how_its_cells_were_made": "The learned potential PET-MAD-S 1.6 cooled 6 melts of about 102 atoms (starting temperature 3400 to 3700 K) at 75 to 230 K/ps, with its pressure corrected to DFT's, to 45% of their starting temperature, and then to 300 K in a few ps. VASP, in r²SCAN+rVV10 without spin, then relaxed each glass's atoms and volume at 0 K. Springs kept the hot anions from pairing. So fast a quench leaves more disorder than a real glass has, and the composition may really crystallise or unmix.", "cells": 6, "density": {"method": "The volume that VASP's r²SCAN+rVV10 gave after the learned potential's quench.", "known_error": "It was 4% from the measured density (root mean square) in 45 oxide glasses and dense films.", "g_per_cm3": 6.24}, "thermal_conductivity": {"method": "Calculated by the harmonic theory of Allen and Feldman, in r²SCAN+rVV10 without spin, by our plane-wave PAW DFT code. That relaxed each cell's atoms again at its volume, to 0.003 eV/Å, and found its force constants by perturbation theory, at 500 eV and Γ. They were interpolated to 4×4×4 wavevectors, with the long-ranged forces of the Born charges. A mode's diffusivity sums its couplings to the others by the heat flux, and we gave that sum's delta function a Gaussian's standard deviation of 1.1 meV, which is four spacings of the lower half of the modes. The modes have Bose–Einstein statistics, and the structure is frozen at every temperature. Anharmonicity, the long free paths of sound waves, any electrons' heat and a film's interfaces are left out.", "known_error": "It usually reads low, and it failed its check on films. For about 55 bulk oxide glasses at room temperature, it gave a median 0.8 of the measured value, and 0.65 to 1.1 for eight in ten. About a quarter of those were measured as diffusivities, which we multiplied by our own heat capacities. For 19 oxide and nitride films the median was 0.8 too, but that range was 0.5 to 1.6, and it predicted the changes between one laboratory's films no better than assuming none. In–Zn and In–Ga–Zn oxides read 0.45 to 0.75, and no oxide of Hf or Zr could be checked. Other temperatures are nearly unchecked, and the cold values can be much lower still, as Si₃N₄'s was at 100 K.", "numerical_tests": "In tests on three to fourteen oxide cells each, other k-points, a higher cutoff or HSE06 moved the value at 300 K by under 2%. Twice the atoms moved Al₂O₃'s by 2%, and SiO₂'s by −1 ± 8%. VASP's force constants, with our own sum, agreed within 3% in two cells.", "cautions": ["Some of these results are doubtful; see the notes after them."], "at_300_k_w_per_m_k": 0.866, "its_standard_error_over_the_cells": 0.02, "by_cell_at_300_k_w_per_m_k": {"1": 0.77, "2": 0.883, "3": 0.898, "4": 0.881, "5": 0.856, "6": 0.905}, "thermal_diffusivity_at_300_k_mm2_per_s": 0.355, "by_temperature_w_per_m_k": {"100 K": 0.445, "150 K": 0.607, "200 K": 0.724, "250 K": 0.807, "300 K": 0.866, "400 K": 0.938, "500 K": 0.979, "600 K": 1.0}, "notes_on_the_results": {"cautions": ["In cell 6, some interpolated modes away from Γ are imaginary, and are left out."]}}, "minimum_thermal_conductivity": {"method": "Cahill and Pohl's formula, for comparison, with the speeds of sound from Voigt's averages of VASP's r²SCAN+rVV10 elastic constants. For those a learned potential proposed how the ions follow a strain.", "known_error": "For about 75 oxides and nitrides, the value at 300 K was a median 1.0 times the measured one, and 0.7 to 1.6 for eight in ten. Such cells' Young's moduli average about a fifth under the measured ones, so the speeds are probably a tenth low.", "longitudinal_and_transverse_speeds_km_per_s": [5.42, 2.77], "at_300_k_w_per_m_k": 0.98, "at_high_temperature_w_per_m_k": 1.1}, "thermodynamics": {"method": "Our harmonic sums over the same r²SCAN+rVV10 modes of our DFT code, at constant volume.", "known_error": "They weren't checked against measurements. They leave out anharmonicity, expansion, the glass transition and the configurational entropy.", "heat_capacity_j_per_g_k": {"100 K": 0.159, "150 K": 0.241, "200 K": 0.306, "250 K": 0.355, "300 K": 0.391, "400 K": 0.436, "500 K": 0.462, "600 K": 0.478}, "vibrational_entropy_at_300_k_j_per_k_and_mole_of_atoms": 19.4, "zero_point_energy_mev_per_atom": 68.7}, "vibrations": {"method": "Our sums over the same harmonic r²SCAN+rVV10 modes and Allen–Feldman diffusivities of our DFT code, with the cells pooled. A participation ratio is 1 where all atoms share a mode's energy equally.", "known_error": "They weren't checked against measurements. In four cells of various glasses, VASP's wavenumbers agreed within about 5 cm⁻¹ (root mean square). So small a cell describes the lowest band poorly, and overstates a localised mode's participation ratio.", "columns": ["per cent of the modes", "their mean diffusivity in mm²/s", "per cent of the conductivity at 300 K", "their mean participation ratio at Γ", "per cent of the infrared intensity at Γ, by the Born charges of every cell"], "by_wavenumber_per_cm": {"0 to 50": [1.3, 1.095, 5.2, 0.21, 0.2], "50 to 100": [6.7, 0.566, 14.0, 0.27, 1.1], "100 to 150": [9.5, 0.465, 16.0, 0.31, 1.9], "150 to 200": [9.5, 0.413, 13.9, 0.38, 4.0], "200 to 250": [9.4, 0.349, 11.2, 0.4, 5.9], "250 to 300": [8.3, 0.292, 7.9, 0.4, 9.3], "300 to 350": [6.9, 0.254, 5.4, 0.38, 9.4], "350 to 400": [6.0, 0.234, 4.0, 0.31, 9.6], "400 to 450": [6.5, 0.261, 4.5, 0.29, 13.4], "450 to 500": [6.4, 0.295, 4.7, 0.3, 10.2], "500 to 550": [6.2, 0.289, 4.1, 0.3, 10.6], "550 to 600": [5.6, 0.276, 3.2, 0.26, 8.5], "600 to 650": [4.9, 0.271, 2.5, 0.24, 6.1], "650 to 700": [4.7, 0.24, 1.9, 0.22, 3.4], "700 to 750": [4.0, 0.18, 1.1, 0.14, 2.8], "750 to 800": [2.6, 0.091, 0.3, 0.08, 1.6], "800 to 850": [1.1, 0.07, 0.1, 0.04, 1.2], "850 to 900": [0.4, 0.04, 0.0, 0.03, 0.8]}}, "dielectric_response": {"method": "Perturbation theory in r²SCAN+rVV10 by our DFT code, on a shifted 2×2×2 mesh, with the ions' part from the harmonic modes at Γ. One soft mode can dominate that part in a cell, so these are medians over every cell.", "known_error": "These weren't themselves checked against measurements. In 356 oxide cells both constants were a median 2% above those of a method in VASP, whose static constant erred by about 25% against measured oxides. That one was 1.6 to 1.8 times too high for five of nine films with much La or Zr, and only 0.4 to 0.6 of the four highest measured constants, those of Nb₂O₅, SrTa₂O₆, LaLuO₃ and a bismuth borate.", "electronic_dielectric_constant": 4.32, "static_dielectric_constant": 16.7, "mean_born_charges_e": {"O": -2.18, "Sn": 4.18, "Zr": 5.02}}, "notes_on_the_results": {"remarks": ["2 of the 6 melts showed Bragg peaks at first, and ended amorphous only when cooled again, faster."]}, "run_times": ["r²SCAN+rVV10 relaxation, perturbation theory with a field and Allen–Feldman sums in our DFT code, 6 runs (99 to 102 atoms): 584 to 679 s each on 16 vCPUs (AMD EPYC, Intel Xeon)."]}